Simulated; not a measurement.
{"formula": "C13H11N", "space_group": "P2_1", "property": "relaxed structure and formation energy", "method": {"name": "r²SCAN+rVV10", "program": "dft", "known_error": "On molecular and organic crystals with hydrogen in our tests, none with a Hubbard U, it put 14 formation energies 0.1 eV per atom below their measured enthalpies, and made volumes 5% too small, on average. Its competing phases and elements may have used any of our builds. Put on one zero, their energies agreed within 0.13 meV per atom in nine of ten, but about one magnetic run in fifty ended in another state."}, "notes": ["The hull is built from a list of measured and predicted phases of these elements, in the same method. Most of those were relaxed by a learned potential and then loosely by DFT, which in a few left the potential's cell as it was.", "The formation energy leaves out zero-point energy, which matters with so much hydrogen, and in our tests those of compounds rich in N–H bonds lay 0.06 to 0.19 eV per atom below their measured enthalpies.", "The cohesive energy is relative to free atoms, and not to free molecules.", "An organic compound can lie far above the hull and still keep, since its bonds change only over high barriers.", "The groups are judged by their atoms' distances, and leave out bonds to metals.", "A label such as C1 counts that element's sites, in the structure's order.", "The formation energy is relative to graphite, H₂ molecules and N₂ molecules.", "Our list of phases has no other structure of this formula, so none was compared.", "In a crystal of molecules, the gap in r²SCAN+rVV10 was typically 35 to 45% narrower than by G₀W₀ in our tests."], "structure": {"cell": {"a": 7.625, "b": 5.705, "c": 10.362, "beta": 106.23}, "sites": [["C", "2a", 0.0148, 0, 0.1859], ["C", "2a", 0.0642, 0.2842, 0.7972], ["C", "2a", 0.0785, 0.6482, 0.9168], ["C", "2a", 0.1536, 0.7275, 0.4202], ["C", "2a", 0.1956, 0.6074, 0.5426], ["C", "2a", 0.2008, 0.0604, 0.2756], ["C", "2a", 0.2312, 0.2179, 0.8857], ["C", "2a", 0.2383, 0.9426, 0.4104], ["C", "2a", 0.2456, 0.5838, 1.0046], ["C", "2a", 0.3206, 0.3667, 0.9891], ["C", "2a", 0.3199, 0.7011, 0.6553], ["C", "2a", 0.3594, 0.0358, 0.525], ["C", "2a", 0.4014, 0.9169, 0.6471], ["H", "2a", 0.0174, 0.8155, 0.929], ["H", "2a", 0.048, -0.0022, 0.6754], ["H", "2a", 0.1303, 0.4405, 0.5485], ["H", "2a", 0.2172, 0.2503, 0.287], ["H", "2a", 0.2895, 0.0493, 0.8728], ["H", "2a", 0.3051, 1.0049, 0.2267], ["H", "2a", 0.3156, 0.702, 0.0843], ["H", "2a", 0.3506, 0.6047, 0.7493], ["H", "2a", 0.4239, 0.2027, 0.5175], ["H", "2a", 0.4499, 0.3113, 0.0567], ["H", "2a", 0.4994, 0.9913, 0.734], ["N", "2a", 0.0248, 0.6377, 0.3081]], "relaxed_in": "r²SCAN+rVV10", "before_relaxation": {"source": "a measured one from the Crystallography Open Database", "space_group": "P2_1", "cell": {"a": 7.897, "b": 5.861, "c": 10.737, "beta": 108.06}, "sites": [["C", "2a", 0.0167, 0, 0.188], ["C", "2a", 0.0621, 0.2937, 0.7957], ["C", "2a", 0.073, 0.6439, 0.9137], ["C", "2a", 0.1536, 0.7411, 0.4209], ["C", "2a", 0.1934, 0.6309, 0.5414], ["C", "2a", 0.1996, 0.0558, 0.2783], ["C", "2a", 0.2284, 0.2331, 0.8825], ["C", "2a", 0.2372, 0.9466, 0.4101], ["C", "2a", 0.2391, 0.5841, 0.9992], ["C", "2a", 0.3146, 0.3785, 0.9842], ["C", "2a", 0.3165, 0.7249, 0.6514], ["C", "2a", 0.3574, 0.0409, 0.5222], ["C", "2a", 0.3968, 0.9308, 0.6423], ["H", "2a", 0.018, 0.7877, 0.923], ["H", "2a", 0.037, 0.0127, 0.678], ["H", "2a", 0.138, 0.4727, 0.545], ["H", "2a", 0.224, 0.2067, 0.2879], ["H", "2a", 0.279, 0.0857, 0.8666], ["H", "2a", 0.295, 0.9767, 0.236], ["H", "2a", 0.301, 0.6897, 0.072], ["H", "2a", 0.342, 0.6237, 0.736], ["H", "2a", 0.414, 0.1927, 0.512], ["H", "2a", 0.425, 0.3337, 0.046], ["H", "2a", 0.489, 0.9997, 0.723], ["N", "2a", 0.0266, 0.6472, 0.3086]]}}, "values": {"formation_energy_eV_per_atom": -0.024, "energy_above_hull_meV_per_atom": 137, "cohesive_energy_eV_per_atom": 5.25, "band_gap_eV": 3.14, "gap_is_direct": false, "least_direct_gap_eV": 3.25, "density_g_per_cm3": 1.39, "volume_Å3_per_atom": 8.66, "magnetic_order": "none", "covalent_groups_of_non_metals_per_formula_unit": {"C13H11N": 1}, "dimensions_of_bonding": 0, "is_polar": true, "nearest_neighbours_Å": {"H–N": 1.01, "C–H": 1.08, "C–C": 1.39, "C–N": 1.39}, "neighbours": {"C1 and C8": "3 C at 1.39 to 1.50 Å", "C2 and C4": "1 N at 1.39 Å and 2 C at 1.40 Å", "C3, C5, C7, C9, C10, C11, C12 and C13": "1 H at 1.08 to 1.09 Å and 2 C at 1.39 to 1.40 Å (C–C–C 119 to 121°)", "C6": "2 H at 1.09 and 1.10 Å (105° apart) and 2 C at 1.50 Å (C–C–C 112°)", "H1, H3, H4, H5, H6, H7, H8, H9, H10 and H11": "1 C at 1.08 to 1.10 Å", "H2": "1 N at 1.01 Å", "N": "1 H at 1.01 Å and 2 C at 1.39 Å (C–N–C 121°)"}, "lowest_mixture_of_other_formulas": [{"formula": "C", "share_of_atoms": 0.44}, {"formula": "CH4", "space_group": "I-43m", "share_of_atoms": 0.4, "formation_energy_eV_per_atom": -0.258, "structure_is_from": "the Materials Project"}, {"formula": "NH3", "space_group": "P2_13", "share_of_atoms": 0.16, "formation_energy_eV_per_atom": -0.365, "structure_is_from": "the Materials Project"}], "energy_above_that_mixture_meV_per_atom": 137}, "measured": ["Measured at 173 K: a = 7.897 Å, b = 5.861 Å, c = 10.737 Å and β = 108.06° (Kupka et al., Crystal Growth & Design, 2014; COD 4510586). The relaxed volume is 8.4% smaller. In the measured cell, the relaxed fractional coordinates put every atom but H within 0.10 Å of its measured place, and every H within 0.32 Å. A measured place of H is often rough, above all where it was found with X-rays, which hardly see H and put it too near the atom that it is bonded to."], "notes_on_the_results": {"notes": ["DFT reaches this structure both by itself and after a learned potential has taken the relaxation's first steps. No distortion of lower symmetry was looked for, except any that an order of spins or orbitals brings, so the crystal may be unstable against one.", "Its volume ends 8% smaller than in the measured structure from which it began. The calculation leaves out thermal and zero-point expansion.", "The strongest bonds, judged by their lengths, form separate C₁₃H₁₁N groups, and the shortest contact between those is H–H at 2.29 Å. Between atoms other than H it is C–C at 3.50 Å.", "No moments survive from a start with parallel spins.", "The band gap is indirect, from the zone-boundary point k = (0.5, 0, 0) to a point near k = (0, 0.42, 0). The least direct gap lies at a point near k = (0.37, 0.01, −0.21). Here k is in the reciprocal axes of the conventional cell."]}, "run_times": {"relaxation_and_ground_state": ["The learned potential PET-MAD, first guess at the structure, which DFT may not use (50 atoms): 49 s on 4 vCPUs (AMD EPYC).", "r²SCAN+rVV10 single point, 2 runs (50 atoms, 24 k-points, spin-polarised): 15 to 18 s each on 16 vCPUs (Intel Xeon).", "r²SCAN+rVV10 relaxation, 5 runs (50 atoms): from 7 s (12 k-points, 8 steps) to 22 s (24 k-points, 11 steps) on 16 vCPUs, summing to 57 s.", "r²SCAN+rVV10 single point with band energies, 3 runs (50 atoms, 24 k-points): from 10 s (bands at 37 k-points) to 23 s (bands at 49 k-points) on 16 vCPUs, summing to 45 s.", "Together these used 39 vCPU-minutes."]}}